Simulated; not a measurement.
{"formula": "Mo5Cr", "space_group": "Cmmm", "property": "plasma frequency and Fermi velocity", "method": {"name": "r²SCAN", "program": "The DFT code and BoltzTraP2 26.3.1", "known_error": "In our tests on 28 metals, its plasma frequencies missed the measured ones by 13% in the median and were mostly too high, most of all in the magnets Fe and FeSn, at 1.7 and 2.6 times the measured."}, "notes": ["BoltzTraP2 interpolated the bands from 6741 irreducible k-points. The sums over the Fermi surface are at 300 K, without spin–orbit coupling. The plasma frequency is Drude's, unscreened. All electrons are taken to have one mean free path λ, which isn't calculated. Correlations that make electrons heavier are left out.", "These are the figures of the magnetic order that is given, and can change much with that order.", "The remaining notes are on the crystal's structure and ground state.", "r²SCAN puts the magnetic metals Cr, Fe and Co too low in energy beside many of their compounds, so one that has been made can seem unstable, most of all where that element is among its competing phases.", "r²SCAN can give a metal moments that are too large, or that the real one lacks, and can choose the wrong order."], "structure": {"cell": {"a": 4.4, "b": 13.176, "c": 3.117}, "sites": [["Mo", "2a", 0, 0, 0], ["Mo", "4i", 0, 0.3357, 0], ["Mo", "4j", 0, 0.1648, 0.5], ["Cr", "2c", 0.5, 0, 0.5]], "relaxed_in": "r²SCAN", "starting_structure": "a calculated one from the Alexandria database"}, "values": {"plasma_frequency_eV": 6.14, "rms_fermi_velocity_1e5_m_per_s": 6.4, "resistivity_times_mean_free_path_1e-16_ohm_m2": 8.98, "lowest_plasma_frequency_eV": 5.52, "highest_plasma_frequency_eV": 6.43, "resistivity_times_mean_free_path_along_best_axis_1e-16_ohm_m2": 8.07, "resistivity_times_mean_free_path_along_worst_axis_1e-16_ohm_m2": 11.1, "spin_polarisation_of_current_percent": -19}, "ground_state": {"method": "r²SCAN", "program": "dft", "energy_above_hull_meV_per_atom": 85, "magnetic_order": "ferromagnetic"}, "notes_on_the_results": {"notes": ["The plasma frequency is 6.43 eV along a, 6.41 along c and 5.52 along b, with a root mean square of 6.14.", "The resistivity times λ is 8.07 × 10⁻¹⁶ Ω m² along a, 8.29 along c and 11.1 along b, with a harmonic mean of 8.98.", "The mean plasma frequency is 3.91 eV for the majority spin and 4.73 eV for the minority spin, which add in squares. In these sums the two spins have 0.24 and 0.29 states per eV and atom, with root-mean-square velocities of 6.09 and 6.64 × 10⁵ m/s. With one relaxation time, the current's spin polarisation is 19%, in favour of the minority spin."]}, "run_times": {"this_property": ["r²SCAN single point with band energies, 20 runs (6 atoms, 960 k-points, spin-polarised): from 11 s (bands at 320 k-points) to 28 s (bands at 749 k-points) on 16 vCPUs, summing to 6.0 min.", "BoltzTraP2, band interpolation and Boltzmann transport, 4 runs (6 atoms): from 27 s (19 bands, 152 irreducible k-points) to 62 s (20 bands, 2,430 irreducible k-points) on 4 vCPUs (Intel Xeon), summing to 2.6 min.", "BoltzTraP2, band interpolation and Boltzmann transport (6 atoms, 20 bands, 6,741 irreducible k-points): 3.7 min on 32 vCPUs (AMD EPYC).", "Together these used 3.8 vCPU-hours."]}}